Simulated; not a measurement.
{"formula": "AgAlGe2O6", "space_group": "C2/c", "property": "point defect", "of": {"defect": "interstitial Ge"}, "method": {"name": "HSE06 supercell at one k-point, with the atoms held where r²SCAN left them after a search in PBEsol, and corrected for its size", "program": "VASP 6.6.1, with our DFT code for the band gap and the permittivities, and pydefect 0.10.1 for the correction"}, "notes": ["Charges from +4 to 0 were calculated, in a supercell of 80 atoms whose images lie 10.2 Å apart. There, at one mean-value k-point, away from Γ, VASP relaxed 21 defect structures with PBEsol, and then, with r²SCAN, the best at each charge that the defect held. A relaxation stops, often at its first step in the second functional, once it is predicted to gain under 4 meV more in the first or 8 meV in the second, and that gain is counted. One that runs out of steps may have up to 50 meV left. The size correction (after Kumagai and Oba) uses a static permittivity of 6.1 to 8.9 by axis.", "Each charge's spin was chosen at a k-point that splits degenerate levels, and in PBEsol unless another came close there, so a higher one may be the true one. Only its likeliest places were calculated, so a lower one may have been missed. Only the nearest neighbours are listed, so longer bonds may be left out.", "The remaining notes are on the crystal's structure and ground state.", "r²SCAN puts Cu's and Ag's filled d levels too high, so such a compound's gap is typically 0.8 to 1.5 eV too narrow, and can close."], "caution": "Some of these results are doubtful; see the notes after them.", "structure": {"cell": {"a": 9.997, "b": 10.932, "c": 5.432, "beta": 112.04}, "sites": [["Ag", "4e", 0, 0.0978, 0.25], ["Al", "4e", 0, 0.7855, 0.25], ["Ge", "8f", 0.1907, 0.417, 0.1875], ["O", "8f", 0.0928, 0.2894, 0.045], ["O", "8f", 0.1233, 0.1125, 0.6932], ["O", "8f", 0.1537, 0.4577, 0.4688]], "relaxed_in": "r²SCAN", "starting_structure": "a calculated one from the Alexandria database"}, "values": {"host_band_gap_eV": 3.24, "stable_charges": [2, 1, 0], "further_charges_may_be_stable": true, "transition_levels": [{"charges": "+2/+1", "above_valence_band_eV": 2.08, "below_conduction_band_eV": 1.16}, {"charges": "+1/0", "above_valence_band_eV": 2.67, "below_conduction_band_eV": 0.57}]}, "ground_state": {"method": "r²SCAN", "program": "our DFT code", "energy_above_hull_meV_per_atom": 75, "magnetic_order": "none"}, "notes_on_the_results": {"notes": ["VASP then ran HSE06 on three of the defect's structures and on the perfect cell, with the atoms held. Those are the states that were stable in r²SCAN or might become so, and the hybrid hasn't tested any other charge. The valence-band top is the perfect cell's highest level, moved by r²SCAN's step from its k-point to the true top, and the gap of 3.2 eV is HSE06's by our DFT code.", "As the Fermi level rises through the gap, the defect's charge goes from +2 to +1, then 0. (+2/+1) lies 2.08 eV above the valence-band top and 1.16 eV below the conduction-band bottom. (+1/0) lies 2.67 eV above the valence-band top and 0.57 eV below the conduction-band bottom. No negative state was found to be stable in the gap.", "Counting from the valence-band top, the study from r²SCAN's energies, in the same gap, has (+2/+1) at 2.01 eV; (+1/0) at 2.57 eV.", "At a charge of +2, it has 3 O at 1.99 to 2.14 Å. At a charge of +1, with one unpaired electron and 54% of the atoms' spin on one Ge, it has 3 O at 2.09 to 2.37 Å, and one O atom has moved 0.7 Å towards it. At a charge of 0, with two unpaired electrons and 51% of the atoms' spin on one Ge, it has 2 O at 2.20 to 2.31 Å and 1 Ag at 2.51 Å.", "No run was made at a negative charge, since the search stops where PBEsol shows no level of the defect's own for more electrons, so such a state isn't ruled out.", "HSE06 often makes so wide a gap too narrow, by a few tenths of an eV or, in the widest, by over 2 eV, so levels may lie further from one edge or both than is given, and one just inside the true gap may be missed."], "on_the_method": {"known_error": "This sort of defect wasn't checked systematically, but donors' levels deeper than 0.1 eV were 0.3 eV from measured ones on average, and anion vacancies' 0.5 eV."}}, "run_times": {"this_property": ["Our DFT code, r²SCAN single point (20 atoms, 36 k-points): 11 s on 4 vCPUs (AMD EPYC).", "Our DFT code, HSE06 single point with band energies (20 atoms, 36 k-points, bands at 1 k-point): 84 s on 16 vCPUs (AMD EPYC).", "Our DFT code, r²SCAN single point with band energies (20 atoms, 75 k-points, bands at 4 k-points): 15 s on 4 vCPUs (AMD EPYC).", "Our DFT code, r²SCAN DFPT Γ-point phonons, permittivity and Born charges with their ground state (20 atoms, 60 k-points, further k-points of its own for the field's response): 91 s on 16 vCPUs (AMD EPYC).", "pydefect, finite-size charge corrections, 19 runs: 2 to 3 s each on 4 vCPUs (AMD EPYC), summing to 47 s.", "Its runs, timed or not, include those on the perfect crystal, and the semilocal search for the defect's structures."]}}